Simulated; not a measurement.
{"material": "Zr₂Pd on AlN(0001)", "family": "contacts to nitride semiconductors", "design": {"semiconductor": "AlN", "face": "(0001)", "contact": "Zr2Pd"}, "name": "Zr₂Pd on AlN(0001)", "semiconductor": "AlN", "semiconductor_face": "(0001)", "contact": "Zr2Pd", "contact_structure": "relaxed from COD 1522408", "contact_space_group": "I4/mmm", "spin": "none, so any magnetic order is left out", "terminating_element": null, "segregated_element": null, "method": "Periodic cells of alternating semiconductor and contact, each with two interfaces and its own orientation of the contact, which takes the strain. The learned potential PET-MAD chose each cell's endings and arrangement. Our DFT code then relaxed all but the semiconductor's middle in r²SCAN (PAW, 480 eV). A barrier joins r²SCAN's Fermi level to the bulk's HSE06 band edges through the electrostatic potential in that middle, with spin–orbit coupling in the valence edge. It is the named face's, and the interface energy is the mean of that face's and the opposite one's. The interface energy is against the bulk semiconductor and the strained contact, whose strain energy is the learned potential's, at the chemical potentials given, which are in the middle of any range that is left free, and against the pure element for any added atoms. That with no reservoir has each cell at the potentials that favour it least, of those that the two crystals allow. A relaxation has settled once its forces are under 0.12 eV/Å and the next step promises under 0.03 eV, or once they are under 0.35 eV/Å and two steps have gained under 0.03 eV.", "check_against_measurements": {"summary": "This method failed its comparison with measurements on such contacts. Against published electron barriers of 13 contacts on GaN and AlN, it was 1.16 eV off (root mean square), though studies of n-type and p-type layers differ by more than that among themselves. Within one study, the difference between two contacts was 1.00 eV off, which is worse than the 0.42 eV of predicting none. AlGaN₂, BN, most compounds and interface energies are unchecked. That comparison came before the search was made to favour stoichiometric faces, and a rerun of most of its cases was still worse than predicting none. The calculated gaps of GaN and AlN are 3.15 and 5.61 eV, against a measured 3.43 (Liu et al., MRS Proceedings) and 6.02 (Physical Review B 82, 075208, 2010). So these values are this method's, and aren't known to be a real contact's.", "properties": {}}, "notes": ["with one cell, the barrier is that of the arrangement found, and another search could give a different one", "on this polar face the barrier is rough, as the potential's slope in the semiconductor's middle is followed in a straight line to the face", "every interface is clean and at 0 K; the search lets the outer 3 to 4 Å of each crystal mix, which for a reactive metal can take up most or all of the contact, as that may be only 11 Å thick", "the search is short and can miss the lowest arrangement, and the barriers have no image lowering or band bending", "the k-mesh is shifted to leave out the zone's centre, so states at a band's very edge aren't sampled; a negative barrier means that the Fermi level lies in the band, and its size is rough", "VASP supplied the band edges' small steps from the k-mesh to the true extrema, and the spin–orbit shift", "in choosing the cells, any more or less N than a stoichiometric face has was priced at whichever end of the semiconductor's range of chemical potentials favours it least", "the search could add or remove outer atoms, so the element that meets the contact needn't be the one that usually ends this face"], "electron_barrier_eV": 2.91, "hole_barrier_eV": 2.7, "hse06_band_gap_eV": 5.61, "interface_energy_J_per_m2": 1.58, "interface_energy_with_no_reservoir_J_per_m2": 1.58, "values_are": "means over the cells", "cells_without_a_result": 0, "barrier_standard_error_eV": 0.27, "barrier_standard_error_is": "from the 0.27 eV by which such a contact's cells usually scatter", "chemical_potentials_against_the_elements_eV": {"Al": -1.63, "N": -1.63, "Zr": -0.38, "Pd": -0.75}, "cells": [{"contact_face": "(101)", "contact_strains_percent": [-4.9, -6.8], "area_angstrom2": 66.8, "formula": "Al72N72Pd16Zr32", "electron_barrier_eV": 2.91, "hole_barrier_eV": 2.7, "interface_energy_J_per_m2": 1.58, "rough_electron_barrier_at_the_opposite_face_eV": 0.57, "k_mesh": [4, 4, 1], "largest_force_eV_per_angstrom": 0.096, "relaxation_settled": true, "thickest_mixed_layer_angstrom": 0.0, "contact_atoms": 48, "contact_atoms_over_3.6_angstrom_from_the_semiconductors": 32, "structure_from_the_learned_potential": {"lattice_angstrom": [[6.212, 0.0, 0.0], [0.0, 10.759, 0.0], [-0.836, -1.277, 36.37]], "species": ["Pd", "Pd", "Pd", "Pd", "Zr", "Zr", "Zr", "Zr", "Zr", "Zr", "Zr", "Zr", "N", "N", "N", "N", "N", "N", "N", "N", "Al", "Al", "Al", "Al", "Al", "Al", "Al", "Al", "N", "N", "N", "N", "N", "N", "N", "N", "Al", "Al", "Al", "Al", "Al", "Al", "Al", "Al", "N", "N", "N", "N", "N", "N", "N", "N", "Al", "Al", "Al", "Al", "Al", "Al", "Al", "Al", "N", "N", "N", "N", "N", "N", "N", "N", "Al", "Al", "Al", "Al", "Al", "Al", "Al", "Al", "N", "N", "N", "N", "N", "N", "N", "N", "Al", "Al", "Al", "Al", "Al", "Al", "Al", "Al", "N", "N", "N", "N", "N", "N", "N", "N", "Al", "Al", "Al", "Al", "Al", "Al", "Al", "Al", "N", "N", "N", "N", "N", "N", "N", "N", "Al", "Al", "Al", "Al", "Al", "Al", "Al", "Al", "N", "N", "N", "N", "N", "N", "N", "N", "Al", "Al", "Al", "Al", "Al", "Al", "Al", "Al", "N", "N", "N", "N", "N", "N", "N", "N", "Al", "Al", "Al", "Al", "Al", "Al", "Al", "Al", "Pd", "Pd", "Pd", "Pd", "Zr", "Zr", "Zr", "Zr", "Zr", "Zr", "Zr", "Zr", "Pd", "Pd", "Pd", "Pd", "Zr", "Zr", "Zr", "Zr", "Zr", "Zr", "Zr", "Zr", "Pd", "Pd", "Pd", "Pd", "Zr", "Zr", "Zr", "Zr", "Zr", "Zr", "Zr", "Zr"], "cartesian_positions_angstrom": [[3.987, 2.245, -14.35], [0.881, 2.245, -14.35], [2.336, 7.604, -14.336], [5.442, 7.604, -14.336], [6.064, 3.597, -12.198], [0.162, 8.973, -12.178], [3.268, 8.973, -12.178], [2.958, 3.597, -12.198], [1.536, 0.863, -12.053], [1.569, 6.247, -12.059], [4.642, 0.863, -12.053], [4.675, 6.247, -12.059], [1.573, 8.065, -10.347], [4.64, 2.687, -10.356], [4.679, 8.065, -10.347], [1.534, 2.687, -10.356], [0.024, -0.002, -10.34], [3.13, -0.002, -10.34], [6.189, 5.378, -10.343], [3.083, 5.378, -10.343], [4.686, 9.85, -9.655], [1.58, 9.85, -9.655], [4.634, 4.469, -9.662], [1.528, 4.469, -9.662], [-0.007, 1.804, -9.656], [3.115, 7.18, -9.652], [3.099, 1.804, -9.656], [6.221, 7.18, -9.652], [1.561, 9.861, -7.801], [4.666, 9.861, -7.801], [6.207, 1.793, -7.803], [4.651, 4.481, -7.806], [1.545, 4.482, -7.806], [3.111, 7.172, -7.8], [3.101, 1.794, -7.803], [0.005, 7.172, -7.8], [0.005, -0.001, -7.16], [3.1, 5.377, -7.16], [6.206, 5.377, -7.16], [3.111, 10.758, -7.16], [1.556, 8.069, -7.155], [4.663, 8.069, -7.155], [4.654, 2.69, -7.157], [1.548, 2.69, -7.157], [0.002, -0.0, -5.292], [3.107, -0.0, -5.292], [1.552, 2.688, -5.292], [6.21, 5.378, -5.292], [4.657, 2.688, -5.292], [3.104, 5.378, -5.292], [1.554, 8.068, -5.29], [4.66, 8.068, -5.29], [4.66, 9.862, -4.662], [1.554, 9.862, -4.662], [6.211, 1.792, -4.661], [4.657, 4.482, -4.662], [3.105, 1.792, -4.661], [1.551, 4.482, -4.662], [6.212, 7.172, -4.661], [3.106, 7.172, -4.661], [4.659, 9.863, -2.781], [1.553, 9.863, -2.781], [6.212, 1.793, -2.781], [4.659, 4.483, -2.781], [3.106, 1.793, -2.781], [1.553, 4.483, -2.781], [6.212, 7.173, -2.781], [3.106, 7.173, -2.781], [0.0, 0.0, -2.193], [3.106, 0.0, -2.193], [1.553, 2.69, -2.193], [6.212, 5.38, -2.193], [4.659, 2.69, -2.193], [3.106, 5.38, -2.193], [1.553, 8.069, -2.193], [4.659, 8.069, -2.193], [0.0, 0.0, -0.294], [3.106, 0.0, -0.294], [1.553, 2.69, -0.294], [6.212, 5.38, -0.294], [4.659, 2.69, -0.294], [3.106, 5.38, -0.294], [1.553, 8.069, -0.294], [4.659, 8.069, -0.294], [4.659, 9.863, 0.294], [1.553, 9.863, 0.294], [6.212, 1.793, 0.294], [4.659, 4.483, 0.294], [3.106, 1.793, 0.294], [1.553, 4.483, 0.294], [6.212, 7.173, 0.294], [3.106, 7.173, 0.294], [4.659, 9.863, 2.193], [1.553, 9.863, 2.193], [6.212, 1.793, 2.193], [4.659, 4.483, 2.193], [3.106, 1.793, 2.193], [1.553, 4.483, 2.193], [6.212, 7.173, 2.193], [3.106, 7.173, 2.193], [0.0, 0.0, 2.781], [3.106, 0.0, 2.781], [1.553, 2.69, 2.781], [6.212, 5.38, 2.781], [4.659, 2.69, 2.781], [3.106, 5.38, 2.781], [1.553, 8.069, 2.781], [4.659, 8.069, 2.781], [0.0, 0.001, 4.682], [3.106, 0.001, 4.682], [1.553, 2.695, 4.695], [6.212, 5.372, 4.693], [4.659, 2.696, 4.694], [3.105, 5.372, 4.693], [1.553, 8.07, 4.69], [4.659, 8.071, 4.69], [4.659, 9.871, 5.259], [1.553, 9.87, 5.259], [6.211, 1.791, 5.257], [4.658, 4.486, 5.278], [3.106, 1.791, 5.257], [1.553, 4.485, 5.278], [6.211, 7.166, 5.253], [3.106, 7.166, 5.253], [3.106, 7.158, 7.161], [0.0, 7.158, 7.162], [0.0, 1.789, 7.165], [3.106, 1.789, 7.165], [1.554, 9.874, 7.171], [4.66, 9.874, 7.171], [1.553, 4.491, 7.22], [4.659, 4.491, 7.22], [4.659, 8.072, 7.689], [1.553, 8.071, 7.689], [4.659, 2.676, 7.725], [1.553, 2.676, 7.725], [3.107, 10.763, 7.756], [6.213, 10.763, 7.756], [3.105, 5.391, 7.778], [6.211, 5.391, 7.778], [1.552, 8.056, 9.574], [4.658, 8.056, 9.574], [4.658, 2.67, 9.632], [1.551, 2.67, 9.632], [3.107, 10.754, 9.699], [0.001, 10.754, 9.699], [-0.001, 5.404, 9.777], [3.105, 5.404, 9.777], [6.21, 7.252, 10.238], [3.104, 7.252, 10.238], [3.104, 1.788, 10.298], [6.21, 1.788, 10.298], [4.66, 9.795, 10.28], [1.554, 9.795, 10.28], [4.657, 4.444, 10.271], [1.552, 4.444, 10.271], [4.652, 2.808, 12.359], [1.546, 2.808, 12.359], [3.091, 8.645, 12.409], [6.196, 8.645, 12.409], [6.21, 5.322, 12.73], [3.104, 5.322, 12.73], [1.541, 0.074, 13.317], [4.647, 0.074, 13.317], [4.653, 7.496, 14.389], [1.548, 7.496, 14.389], [3.099, 2.295, 14.633], [6.205, 2.295, 14.632], [6.204, 9.626, 15.368], [1.547, 4.544, 15.077], [3.098, 9.626, 15.368], [4.653, 4.544, 15.077], [6.205, 6.203, 16.769], [1.544, 0.79, 16.837], [3.099, 6.203, 16.768], [4.65, 0.79, 16.837], [6.198, 3.286, 17.661], [1.548, 8.628, 17.697], [3.092, 3.286, 17.661], [4.654, 8.628, 17.697], [6.229, 10.406, 19.279], [1.522, 5.079, 19.21], [3.123, 10.406, 19.279], [4.627, 5.079, 19.21], [6.197, 7.247, 19.955], [1.551, 1.874, 19.924], [3.092, 7.247, 19.955], [4.657, 1.874, 19.924], [6.142, 4.021, 21.453], [1.612, 9.409, 21.505], [3.036, 4.021, 21.453], [4.718, 9.409, 21.505]]}, "structure_relaxed_in_r2scan": {"lattice_angstrom": [[6.212, 0.0, 0.0], [0.0, 10.759, 0.0], [-0.859, -1.7, 36.497]], "species": ["Pd", "Pd", "Pd", "Pd", "Zr", "Zr", "Zr", "Zr", "Zr", "Zr", "Zr", "Zr", "N", "N", "N", "N", "N", "N", "N", "N", "Al", "Al", "Al", "Al", "Al", "Al", "Al", "Al", "N", "N", "N", "N", "N", "N", "N", "N", "Al", "Al", "Al", "Al", "Al", "Al", "Al", "Al", "N", "N", "N", "N", "N", "N", "N", "N", "Al", "Al", "Al", "Al", "Al", "Al", "Al", "Al", "N", "N", "N", "N", "N", "N", "N", "N", "Al", "Al", "Al", "Al", "Al", "Al", "Al", "Al", "N", "N", "N", "N", "N", "N", "N", "N", "Al", "Al", "Al", "Al", "Al", "Al", "Al", "Al", "N", "N", "N", "N", "N", "N", "N", "N", "Al", "Al", "Al", "Al", "Al", "Al", "Al", "Al", "N", "N", "N", "N", "N", "N", "N", "N", "Al", "Al", "Al", "Al", "Al", "Al", "Al", "Al", "N", "N", "N", "N", "N", "N", "N", "N", "Al", "Al", "Al", "Al", "Al", "Al", "Al", "Al", "N", "N", "N", "N", "N", "N", "N", "N", "Al", "Al", "Al", "Al", "Al", "Al", "Al", "Al", "Pd", "Pd", "Pd", "Pd", "Zr", "Zr", "Zr", "Zr", "Zr", "Zr", "Zr", "Zr", "Pd", "Pd", "Pd", "Pd", "Zr", "Zr", "Zr", "Zr", "Zr", "Zr", "Zr", "Zr", "Pd", "Pd", "Pd", "Pd", "Zr", "Zr", "Zr", "Zr", "Zr", "Zr", "Zr", "Zr"], "cartesian_positions_angstrom": [[4.049, 2.374, -14.364], [0.943, 2.374, -14.364], [2.279, 7.799, -14.4], [5.385, 7.799, -14.4], [6.104, 3.625, -12.126], [0.096, 8.998, -12.097], [3.202, 8.998, -12.097], [2.998, 3.625, -12.126], [1.562, 0.882, -12.016], [1.549, 6.279, -12.019], [4.667, 0.882, -12.016], [4.655, 6.279, -12.019], [1.562, 8.07, -10.29], [4.652, 2.693, -10.303], [4.668, 8.07, -10.29], [1.546, 2.693, -10.303], [0.021, -0.003, -10.283], [3.127, -0.003, -10.283], [6.19, 5.376, -10.29], [3.084, 5.376, -10.29], [4.68, 9.857, -9.649], [1.574, 9.857, -9.649], [4.636, 4.477, -9.658], [1.53, 4.477, -9.658], [-0.0, 1.805, -9.659], [3.107, 7.178, -9.653], [3.106, 1.805, -9.659], [6.213, 7.178, -9.653], [1.56, 9.861, -7.767], [4.666, 9.861, -7.767], [6.21, 1.794, -7.775], [4.651, 4.481, -7.773], [1.546, 4.481, -7.773], [3.108, 7.172, -7.77], [3.104, 1.794, -7.775], [0.002, 7.171, -7.77], [0.006, 0.001, -7.169], [3.1, 5.378, -7.17], [6.206, 5.378, -7.17], [3.112, 10.76, -7.169], [1.555, 8.068, -7.165], [4.661, 8.068, -7.165], [4.657, 2.69, -7.168], [1.551, 2.69, -7.168], [0.002, 0.001, -5.279], [3.108, 0.001, -5.279], [1.553, 2.69, -5.279], [6.21, 5.38, -5.28], [4.658, 2.69, -5.279], [3.104, 5.38, -5.28], [1.553, 8.069, -5.277], [4.659, 8.07, -5.277], [4.661, 9.863, -4.672], [1.555, 9.863, -4.672], [6.212, 1.793, -4.672], [4.657, 4.483, -4.672], [3.106, 1.793, -4.672], [1.551, 4.483, -4.672], [6.212, 7.172, -4.671], [3.106, 7.172, -4.671], [4.659, 9.863, -2.781], [1.553, 9.863, -2.781], [6.212, 1.793, -2.781], [4.659, 4.483, -2.781], [3.106, 1.793, -2.781], [1.553, 4.483, -2.781], [6.212, 7.173, -2.781], [3.106, 7.173, -2.781], [0.0, 0.0, -2.193], [3.106, 0.0, -2.193], [1.553, 2.69, -2.193], [6.212, 5.38, -2.193], [4.659, 2.69, -2.193], [3.106, 5.38, -2.193], [1.553, 8.069, -2.193], [4.659, 8.069, -2.193], [0.0, 0.0, -0.294], [3.106, 0.0, -0.294], [1.553, 2.69, -0.294], [6.212, 5.38, -0.294], [4.659, 2.69, -0.294], [3.106, 5.38, -0.294], [1.553, 8.069, -0.294], [4.659, 8.069, -0.294], [4.659, 9.863, 0.294], [1.553, 9.863, 0.294], [6.212, 1.793, 0.294], [4.659, 4.483, 0.294], [3.106, 1.793, 0.294], [1.553, 4.483, 0.294], [6.212, 7.173, 0.294], [3.106, 7.173, 0.294], [4.659, 9.863, 2.193], [1.553, 9.863, 2.193], [6.212, 1.793, 2.193], [4.659, 4.483, 2.193], [3.106, 1.793, 2.193], [1.553, 4.483, 2.193], [6.212, 7.173, 2.193], [3.106, 7.173, 2.193], [0.0, 0.0, 2.781], [3.106, 0.0, 2.781], [1.553, 2.69, 2.781], [6.212, 5.38, 2.781], [4.659, 2.69, 2.781], [3.106, 5.38, 2.781], [1.553, 8.069, 2.781], [4.659, 8.069, 2.781], [-0.0, 0.009, 4.667], [3.106, 0.009, 4.667], [1.553, 2.706, 4.677], [6.212, 5.383, 4.677], [4.659, 2.706, 4.677], [3.106, 5.383, 4.677], [1.553, 8.078, 4.675], [4.659, 8.078, 4.675], [4.659, 9.877, 5.272], [1.553, 9.877, 5.272], [6.212, 1.801, 5.267], [4.659, 4.498, 5.294], [3.106, 1.801, 5.267], [1.553, 4.498, 5.294], [6.212, 7.174, 5.27], [3.106, 7.174, 5.27], [3.107, 7.174, 7.158], [0.001, 7.174, 7.158], [0.0, 1.807, 7.151], [3.106, 1.807, 7.151], [1.552, 9.886, 7.164], [4.658, 9.886, 7.164], [1.554, 4.511, 7.207], [4.659, 4.511, 7.207], [4.66, 8.085, 7.728], [1.554, 8.085, 7.728], [4.659, 2.695, 7.749], [1.553, 2.695, 7.749], [3.105, 10.782, 7.78], [6.211, 10.782, 7.78], [3.106, 5.407, 7.822], [6.212, 5.407, 7.822], [1.556, 8.073, 9.589], [4.662, 8.073, 9.589], [4.66, 2.689, 9.622], [1.554, 2.689, 9.622], [3.104, 10.785, 9.689], [-0.002, 10.785, 9.689], [0.001, 5.418, 9.78], [3.107, 5.418, 9.78], [6.215, 7.269, 10.291], [3.109, 7.269, 10.291], [3.106, 1.82, 10.323], [6.212, 1.82, 10.323], [4.657, 9.825, 10.299], [1.551, 9.825, 10.299], [4.66, 4.447, 10.322], [1.554, 4.447, 10.322], [4.654, 2.858, 12.497], [1.549, 2.858, 12.497], [3.12, 8.742, 12.408], [6.226, 8.742, 12.408], [6.214, 5.336, 12.871], [3.108, 5.336, 12.871], [1.565, 0.17, 13.317], [4.671, 0.17, 13.317], [4.676, 7.518, 14.324], [1.57, 7.518, 14.324], [3.099, 2.276, 14.783], [6.205, 2.276, 14.783], [6.215, 9.636, 15.342], [1.563, 4.494, 15.191], [3.109, 9.636, 15.342], [4.669, 4.494, 15.191], [6.262, 6.196, 16.744], [1.501, 0.713, 16.939], [3.156, 6.196, 16.744], [4.607, 0.713, 16.939], [6.149, 3.252, 17.739], [1.581, 8.642, 17.675], [3.043, 3.252, 17.739], [4.687, 8.642, 17.675], [6.232, 10.076, 19.52], [1.479, 4.706, 19.501], [3.126, 10.076, 19.52], [4.585, 4.706, 19.501], [6.152, 6.951, 19.821], [1.559, 1.57, 19.941], [3.046, 6.951, 19.821], [4.665, 1.57, 19.941], [6.095, 3.69, 21.665], [1.612, 9.011, 21.663], [2.989, 3.69, 21.665], [4.718, 9.011, 21.663]]}}], "run_times": ["structure search with the learned potential PET-MAD (192 atoms): 960 s on 16 vCPUs (AMD EPYC).", "r²SCAN relaxation in our DFT code (192 atoms): 344 s on 16 vCPUs (AMD EPYC).", "r²SCAN single point in our DFT code (192 atoms): 1,026 s on 16 vCPUs (AMD EPYC)."]}